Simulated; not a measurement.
{"formula": "LiTi2O4", "space_group": "Fd-3m", "property": "the optical frequencies, with the atoms that move in each", "method": {"name": "lattice dynamics at Γ, starting from the crystal as relaxed in SCAN", "program": "VASP 6.6.1", "run_in": "SCAN", "as_run": ["VASP calculated the vibrations at Γ from displacements in SCAN, for the relaxed crystal, in its magnetic order."], "in_general": "The harmonic frequencies at the zone centre of the primitive cell are calculated in the ground state's own method and magnetic order, for a metal or an insulator. They leave out the longitudinal shift, anharmonicity and the rest of the zone, so they can't show that a crystal is stable. Against 15 or more crystals' measurements, r²SCAN's and HSE06's highest frequency was typically 2 or 3% off, more if soft. Our DFT code gives the force constants, or VASP the forces on displaced atoms, from which our own scripts take them. The scripts impose the crystal's symmetry and the acoustic sum rule, and find the modes.", "caveats": ["The ground state's runs didn't search the filling of the open d or f shell, so a state of lower energy, perhaps with a gap, may have been missed."]}, "notes": ["VASP calculated the vibrations at Γ from displacements in SCAN, for the relaxed crystal, in its magnetic order."], "structure": {"origin_choice": 2, "cell": {"a": 8.368}, "sites": [["Li", "8a", 0.125, 0.125, 0.125], ["Ti", "16d", 0.5, 0.5, 0.5], ["O", "32e", 0.2625, 0.2625, 0.2625]], "relaxed_in": "SCAN", "starting_structure": "a measured one from the Crystallography Open Database"}, "values": {"lowest_optical_vibration_at_Γ_in_cm⁻¹": 123, "highest_vibration_at_Γ_without_the_longitudinal_shift_in_cm⁻¹": 650}, "notes_on_the_results": {"notes": ["Optical vibrations at Γ in cm⁻¹, each with the element that has the largest share of its kinetic energy: 123 (×3, 89% Ti), 210 (×2, 100% Ti), 289 (×3, 67% Ti), 378 (×3, 89% O), 387 (×3, 70% Li), 393 (×2, 100% O), 406 (×3, 53% O), 408 (×3, 100% O), 442 (×3, 49% Li), 477 (×2, 100% O), 489 (×3, 71% O), 509 (82% Ti), 523 (×3, 99% O), 581 (×3, 62% O), 614 (82% O), 650 (100% O).", "Each element's frequency in cm⁻¹, if one of its atoms moved in every primitive cell, all in step, with the other atoms held, as a root mean square over sites and directions: Li 410, Ti 318 and O 456. The root mean square of all the frequencies at Γ, with the three acoustic ones as zero, is 414 cm⁻¹."]}, "run_times": {"this_calculation": ["VASP, SCAN forces in one displaced cell for Γ phonons, 6 runs (14 atoms, 9×9×9 k-mesh, spin-polarised): 18 to 36 min each on 16 vCPUs (AMD EPYC), summing to 2.7 h."]}}